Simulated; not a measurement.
{"formula": "Sr3Pd6In2", "space_group": "Im-3m", "property": "plasma frequency and Fermi velocity", "method": {"name": "r²SCAN", "program": "The DFT code and BoltzTraP2 26.3.1", "known_error": "In our tests on 28 metals, its plasma frequencies missed the measured ones by 13% in the median and were mostly too high, most of all in the magnets Fe and FeSn, at 1.7 and 2.6 times the measured."}, "notes": ["BoltzTraP2 interpolated the bands from 286 irreducible k-points. The sums over the Fermi surface are at 300 K, without spin–orbit coupling. The plasma frequency is Drude's, unscreened. All electrons are taken to have one mean free path λ, which isn't calculated. Correlations that make electrons heavier are left out."], "values": {"plasma_frequency_eV": 2.97, "rms_fermi_velocity_1e5_m_per_s": 4.04, "resistivity_times_mean_free_path_1e-16_ohm_m2": 24.3}, "structure": {"cell": {"a": 9.968}, "sites": [["Sr", "12e", 0.3052, 0, 0], ["Pd", "24h", 0, 0.3281, 0.3281], ["In", "8c", 0.25, 0.25, 0.25]], "relaxed_in": "r²SCAN", "starting_structure": "a calculated one from the Alexandria database"}, "ground_state": {"method": "r²SCAN", "program": "dft", "energy_above_hull_meV_per_atom": 29, "magnetic_order": "none"}, "notes_on_the_results": {"notes": ["On their own k-mesh, these sums have 0.47 states per eV and atom at the Fermi level."]}, "run_times": {"this_property": ["r²SCAN single point with band energies, 9 runs (22 atoms, 5×5×5 k-mesh): from 13 s (bands at 56 k-points) to 2.2 min (bands at 320 k-points) on 16 vCPUs, summing to 7.3 min.", "BoltzTraP2, band interpolation and Boltzmann transport, 5 runs (22 atoms, 10 bands): from 3 s (16 irreducible k-points) to 5 s (286 irreducible k-points) on 4 vCPUs (AMD EPYC), summing to 19 s.", "Together these used 2.0 vCPU-hours."]}}